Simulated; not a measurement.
{"what": "Modifying a surface, as before an etch: added O, on bare Ru(0001)", "coverage": "6 O atoms in the cell, which is 7.9 per nm², or 1/2 for each (1×1) cell of the unreconstructed face", "series": "The coverage changes, through 1, 3, 4, 6, 9, 12 and 18 in the cell.", "method": "Plane-wave PAW DFT in our DFT code, with a smooth cutoff centred on 570 eV, a shifted 4×4 mesh, a dipole correction, and Gaussian smearing of 0.2 eV, extrapolated to zero. Slabs and gases were relaxed in r²SCAN+rVV10. RPBE and rev-vdW-DF2 are single points on the r²SCAN+rVV10 structures and lattice, and of those only rev-vdW-DF2 has dispersion. The cell keeps the untreated lattice, so a modified layer can be strained. Energies have no zero-point, thermal or spin–orbit terms, and none is a barrier. Each slab's energy had a search for lower electronic states, spin-polarised ones included. Each gas is the lowest of a few shapes, in each functional's own lowest spin, which needn't be the measured ground state.", "starting_surface": "Ru₆₀, over 75.6 Å². The slab was cut from the bulk crystal, with 5 atomic layers. The lowest 2 are held at the bulk's places.", "search": "Basin hopping with short anneals, on the learned potentials PET-MAD-XS and PET-MAD-S (1.6), which have no spin, tried 12,651 structures, with the added atoms on the surface, in its bonds and beneath it. The lowest structures with other added elements were also tried here, first on a learned potential. The surface's own atoms could move, but none was added or lost. A structure didn't count if a molecule had come off, if two like added atoms had bonded, if one lay among the held atoms, or if it stood over 6 Å above the starting top. DFT calculated 16 of them and relaxed 4, with PET-MAD-S choosing the optimiser's steps. DFT ranked them without spin, apart from the few that had a search for lower states. The lowest in this cell needn't be the real surface's form, nor one that it can reach.", "known_errors": "This kind's check against measurements passed for structures, and missed for energies and levels. In r²SCAN+rVV10, 25 bond lengths of adatoms on metals, Si and Ge were off by a mean 1.3% (0.03 Å), and the commonest site was right in all 30 layers, though for I on Ni(100) the lowest structure was a rebuilt one, and not the measured overlayer. It overbound H, O, Cl and I on metals by a mean 12% of the bond to the free atom (0.41 eV in 14 cases, against a mark of 8%), and by 28% in the four with a halogen. On those 14, rev-vdW-DF2 erred by 12% and RPBE by 5%. They take the lowest calculated coverage, which can be below the measured one. In r²SCAN+rVV10, eight changes of a work function, ionisation energy or electron affinity were off by a mean 38% (0.51 eV, against a mark of 25%), and 11 of 12 measured signs were right. The largest error was 87% (2.6 eV), for O on diamond, where the search found a rebuilt layer that the real surface needn't have. Against nine measured enthalpies of reactions among main-group gases, the bare electronic energies were off by a mean 2% (0.16 eV) in r²SCAN+rVV10, 8% in RPBE, 5% in rev-vdW-DF2 and 2% in HSE06. Against four of tungsten's fluorides, which also lack spin–orbit coupling, r²SCAN+rVV10 overbound by a mean 7% (0.9 eV). Removal energies haven't been checked against measurements, and aren't etch rates. They can jump by several eV between coverages, with how well the hole heals. Of about 1,600 whose remaining atoms another calculation also reached, a fifth were over 10% lower with the rest in its lowest known form. RPBE's removal energies can be far below the others'. In one test each on Si, TiN and HfO₂, relaxing the slabs in RPBE at its own volume raised them by 1, 5 and 19% (up to 0.65 eV), which closed under a fifth of that difference. A second search, twice as hard and from another seed, ended over 0.05 eV a cell above or below the first in 3 of 78 plain overlayers, and in 33 of 76 rebuilt layers. Those 33 differed by a median 3% of the mean reaction energy (0.04 eV), and four by over 10%. On the same structures and one k-point, VASP differed from our DFT code by a mean 0.7% in both 173 reaction energies (0.01 eV) and 100 removal energies (0.03 eV). We relaxed two coverages of N on this face again in r²SCAN+rVV10, on a slab with two more free layers. That raised their mean energies from N₂ by 7 and 18% (0.10 and 0.03 eV), and moved their changes of the work function by under 10%.", "lowest_structure_in_r²SCAN+rVV10": "The added atoms lie on the surface, and break none of its back bonds.", "reaction_energies_eV (negative is downhill)": [{"reaction": "1/2 O₂(g) → O(surface)", "mean_from_the_starting_surface": {"r²SCAN+rVV10": -2.92, "RPBE": -2.28, "rev-vdW-DF2": -2.81}, "methods_on_its_sign": "they agree", "mean_from_4_to_6_in_the_cell": {"r²SCAN+rVV10": -2.57, "RPBE": -1.94, "rev-vdW-DF2": -2.49}}, {"reaction": "O(g) → O(surface)", "mean_from_the_starting_surface": {"r²SCAN+rVV10": -5.76, "RPBE": -5.18, "rev-vdW-DF2": -5.89}, "methods_on_its_sign": "they agree"}, {"reaction": "H₂O(g) → O(surface) + H₂(g)", "mean_from_the_starting_surface": {"r²SCAN+rVV10": -0.44, "RPBE": 0.08, "rev-vdW-DF2": -0.39}, "methods_on_its_sign": "they disagree, though the two with dispersion agree"}], "taking_off_an_atom": {"about": "The energy to take one atom of the surface into the gas, alone or with ligands from within 5 Å. PET-MAD-S ranked up to 12 unlike atoms that have enough within that reach, mostly with only their own and the nearest others, and DFT relaxed what the easiest of those left behind. That had no further search, so each value is an upper bound on its reaction's energy in this cell. A lone atom was taken from a modified site. Bonds and moves are net changes, since a like atom can drop into the hole. Only these products were tried.", "from_this_surface": [{"leaves_as": "Ru(g)", "its_unpaired_electrons_in_r²SCAN+rVV10": 4, "energy_eV": {"r²SCAN+rVV10": 8.05, "RPBE": 6.93, "rev-vdW-DF2": 8.42}, "methods_on_the_sign": "they agree", "bonds_cut": {"Ru–Ru": 9, "Ru–O": 1}, "atoms_tried": 2, "largest_move_of_the_rest_Å": 0.37}, {"leaves_as": "RuO₃(g)", "its_unpaired_electrons_in_r²SCAN+rVV10": 0, "energy_eV": {"r²SCAN+rVV10": 9.12, "RPBE": 6.14, "rev-vdW-DF2": 8.24}, "methods_on_the_sign": "they agree", "bonds_cut": {"Ru–O": 8, "Ru–Ru": 9}, "its_ligands": "It had 1 of its 3 ligands, and took 2 from other atoms.", "atoms_tried": 2, "largest_move_of_the_rest_Å": 0.13}, {"leaves_as": "RuO₄(g)", "its_unpaired_electrons_in_r²SCAN+rVV10": 0, "energy_eV": {"r²SCAN+rVV10": 10.18, "RPBE": 6.68, "rev-vdW-DF2": 9.12}, "methods_on_the_sign": "they agree", "bonds_cut": {"Ru–O": 11, "Ru–Ru": 9}, "its_ligands": "It had 1 of its 4 ligands, and took 3 from other atoms.", "atoms_tried": 2, "largest_move_of_the_rest_Å": 0.12}], "from_the_starting_surface": [{"leaves_as": "Ru(g)", "its_unpaired_electrons_in_r²SCAN+rVV10": 4, "energy_eV": {"r²SCAN+rVV10": 8.33, "RPBE": 7.4, "rev-vdW-DF2": 8.71}, "methods_on_the_sign": "they agree", "bonds_cut": {"Ru–Ru": 9}, "atoms_tried": 1, "largest_move_of_the_rest_Å": 0.05}]}, "the_modified_layer": {"about": "All in r²SCAN+rVV10, as means over each group. For the surface's own atoms, two numbers are the values before and after the modification. Bonds are judged by distance. A back bond joins two of the starting surface's atoms, other than H and terminal groups, and counts as broken once it's 25% longer or another atom has gone into it. ICOHP (more negative for a stronger covalent bond, and not a bond energy) and the bond order ICOBI come from our DFT code's own, still provisional projection, and compare only between bonds of the same elements. Bader's charges are left out where their basins are in doubt. Löwdin's depend on the projection, and show only trends.", "added_atoms": [{"atoms": "6 O, bonded to 3 Ru, in an hcp hollow", "height_over_those_Å": 1.18, "Bader_charge_e": -0.86, "Löwdin_charge_e": -0.6, "O–Ru": {"length_Å": 1.986, "ICOHP_eV": -3.54, "ICOBI": 0.48}}], "lowest_and_highest_added_atom_over_the_starting_top_Å": [1.25, 1.25], "mean_distance_to_the_nearest_like_added_atom_Å": {"O": 2.7}, "the_surface's_atoms": [{"atoms": "6 Ru, bonded to 1 O of the added atoms", "rise_Å": 0.03, "Bader_charge_e": [-0.06, 0.28], "change_of_Löwdin_charge_e": 0.24, "back_bonds_an_atom": {"before": 9.0, "kept": 9.0}, "kept_back_bonds": {"to": "Ru", "length_Å": [2.656, 2.666], "ICOHP_eV": [-1.57, -1.42], "ICOBI": [0.358, 0.316]}}, {"atoms": "6 Ru, bonded to 2 O of the added atoms", "rise_Å": 0.09, "Bader_charge_e": [-0.06, 0.51], "change_of_Löwdin_charge_e": 0.42, "back_bonds_an_atom": {"before": 9.0, "kept": 9.0}, "kept_back_bonds": {"to": "Ru", "length_Å": [2.656, 2.681], "ICOHP_eV": [-1.57, -1.33], "ICOBI": [0.358, 0.293]}}], "broken_back_bonds_in_the_cell": 0}, "levels_eV": {"work_function_before_and_after": {"r²SCAN+rVV10": [5.08, 5.89], "RPBE": [4.8, 5.54], "rev-vdW-DF2": [5.23, 5.97]}, "its_change": {"r²SCAN+rVV10": 0.81, "RPBE": 0.75, "rev-vdW-DF2": 0.74}}, "other_structures": {"others_that_r²SCAN+rVV10_relaxed_to_within_0.01_to_0.2_eV_a_cell": 2, "some_with_other_sites_or_bonds (which needn't be the next lowest)": [{"r²SCAN+rVV10_energy_above_this_one_eV_a_cell": 1.03, "added_atoms": "6 O bonded to 3 Ru. Broken bonds of the surface's own: 12. New ones: 12."}]}, "structure": {"about": "Relaxed in r²SCAN+rVV10, in Cartesian Å, and without its 36 deepest atoms.", "cell": [[9.343, 0.0, 0.0], [-4.671, 8.091, 0.0], [0.0, 0.0, 28.0]], "added": ["O 3.86 1.40 11.70", "O 1.53 5.45 11.70", "O -0.81 4.10 11.70", "O 1.53 0.06 11.70", "O 3.86 6.80 11.70", "O 6.20 2.75 11.70"], "others": ["Ru 0.80 4.00 10.54", "Ru -3.87 6.70 10.54", "Ru -1.53 8.05 10.54", "Ru 5.48 1.30 10.54", "Ru -1.53 2.65 10.54", "Ru 3.14 5.35 10.54", "Ru -1.58 5.44 10.48", "Ru 3.09 2.75 10.48", "Ru 7.76 0.05 10.48", "Ru 5.42 4.10 10.48", "Ru 0.75 1.40 10.48", "Ru 0.75 6.79 10.48", "Ru -0.78 6.75 8.41", "Ru 1.56 2.70 8.41", "Ru 3.89 4.05 8.41", "Ru 6.23 0.01 8.41", "Ru -0.78 1.35 8.41", "Ru -3.12 5.40 8.41", "Ru -0.77 4.03 8.38", "Ru -3.11 8.08 8.38", "Ru 3.90 1.34 8.38", "Ru 1.56 5.38 8.38", "Ru 3.90 6.73 8.38", "Ru 6.24 2.68 8.38"]}, "run_times": ["r²SCAN+rVV10 relaxation of the starting surface in our DFT code, with other functionals' single points (60 atoms): 1,466 s on 16 vCPUs (AMD EPYC).", "r²SCAN+rVV10 relaxations of a gas in our DFT code, with other functionals' single points, 7 runs (1 to 5 atoms): 29 to 1,510 s each on 8 vCPUs (AMD EPYC).", "relaxations with the treatment undone, on the learned potential PET-MAD-S (1.6): 29 s on 32 vCPUs (AMD EPYC).", "r²SCAN+rVV10 relaxations of the surfaces that products leave behind, in our DFT code, with other functionals' single points, 2 runs (59 to 65 atoms): 719 to 3,262 s each on 32 vCPUs (AMD EPYC).", "basin hopping on the learned potentials PET-MAD-XS and PET-MAD-S (1.6), 2 runs (66 atoms): 917 to 1,010 s each on 16 vCPUs (AMD EPYC, Intel Xeon).", "r²SCAN+rVV10 relaxations of a coverage's candidates in our DFT code, with other functionals' single points (66 atoms): 3,688 s on 32 vCPUs (AMD EPYC).", "relaxations with a learned potential, and not DFT (66 atoms): 1 s on one shared H100."]}